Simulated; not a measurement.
{"formula": "Mn3B4", "space_group": "Immm", "property": "phonon spectrum", "method": {"name": "harmonic phonons by finite displacements in r²SCAN", "program": "The DFT code for the forces and phonopy 4.13 for the interpolation, with our own scripts for the force constants and sums", "known_error": "In our tests on crystals that r²SCAN makes magnetic metals, the highest optical frequency at Γ, without any longitudinal shift, was typically 4% from the measured one and at worst 19% (12 crystals), but it gave a stable ferromagnet (hcp Co) a large imaginary mode in two programs."}, "notes": ["The force constants are from frozen waves at 12 distinct wavevectors, on a superlattice that is at least 8 Å across.", "The electrons are smeared by 0.15 eV, which weakens any anomaly that comes from the Fermi surface.", "On a superlattice under 10 Å across the displacements may be off by 5% or more, since it has few of the long waves on which they rest.", "The sums over the modes are given whether or not the crystal survives to each temperature, and leave out anharmonicity, thermal expansion, the electrons' part and the spins' part.", "The k-points can move a metal's low modes far: in our tests a denser mesh raised one by half in one metal, and made a large imaginary one real in another.", "An instability that the Fermi surface causes between the calculated wavevectors could be missed, as could a weak one to a uniform strain.", "The Debye temperature is that of a Debye spectrum with the same mean frequency, and can lie far from the usual one, which rests on the sound waves.", "The dispersion's lines are in the reciprocal axes of the conventional cell, and run from Γ up to the wave that doubles the primitive cell. A point with * is interpolated, which is least sure for the lowest branches, and can make a real mode imaginary. On a superlattice under 10 Å across, a low mode with * can be off by half or more, as one was in our test of HfVGe.", "Wavevectors q are in the reciprocal axes of the conventional cell.", "The remaining notes are on the crystal's structure and ground state.", "r²SCAN can give a metal moments that are too large, or that the real one lacks, and can choose the wrong order."], "structure": {"cell": {"a": 2.943, "b": 3.004, "c": 12.876}, "sites": [["Mn", "2a", 0, 0, 0], ["Mn", "4j", 0.5, 0, 0.1873], ["B", "4i", 0, 0, 0.4334], ["B", "4j", 0.5, 0, 0.3585]], "relaxed_in": "r²SCAN", "starting_structure": "a measured one from the Crystallography Open Database"}, "values": {"has_imaginary_modes": false, "highest_frequency_cm-1": 903, "optical_frequencies_at_gamma_cm-1": [216, 217, 220, 227, 270, 321, 460, 467, 469, 494, 496, 523, 524, 548, 701, 810, 824, 884], "frequencies_at_zone_boundary_cm-1": {"q = (0, 0, 1)": [129, 131, 134, 143, 198, 217, 229, 258, 338, 449, 451, 483, 489, 496, 525, 531, 559, 709, 813, 826, 890], "q = (0, 1/2, 1/2)": [212, 221, 234, 241, 243, 258, 270, 274, 304, 425, 440, 462, 506, 521, 551, 566, 582, 685, 813, 815, 862], "q = (1/2, 0, 1/2)": [214, 220, 252, 257, 257, 264, 286, 291, 312, 471, 500, 502, 513, 520, 537, 541, 731, 750, 764, 821, 902], "q = (1/2, 1/2, 0)": [224, 241, 243, 250, 269, 289, 289, 294, 301, 461, 504, 510, 540, 547, 556, 572, 704, 739, 742, 803, 888]}, "dispersion_cm-1": {"(ζ, 0, 0)": {"ζ = 0": [0, 0, 0, 216, 217, 220, 227, 270, 321, 460, 467, 469, 494, 496, 523, 524, 548, 701, 810, 824, 884], "ζ = 1/4*": [152, 160, 215, 229, 243, 244, 264, 280, 318, 471, 483, 499, 502, 523, 536, 540, 610, 700, 813, 828, 892], "ζ = 1/2": [215, 219, 252, 254, 263, 263, 281, 296, 310, 471, 501, 501, 513, 520, 538, 540, 731, 750, 764, 822, 902], "ζ = 3/4*": [173, 190, 191, 197, 250, 263, 265, 277, 320, 469, 481, 498, 505, 521, 536, 538, 601, 706, 817, 827, 898], "ζ = 1": [129, 131, 134, 143, 198, 217, 229, 258, 338, 449, 451, 483, 489, 496, 525, 531, 559, 709, 813, 826, 890]}, "(0, ζ, 0)": {"ζ = 0": [0, 0, 0, 216, 217, 220, 227, 270, 321, 460, 467, 469, 494, 496, 523, 524, 548, 701, 810, 824, 884], "ζ = 1/4*": [139, 149, 179, 231, 235, 238, 246, 274, 296, 446, 460, 464, 502, 512, 539, 549, 553, 693, 812, 819, 872], "ζ = 1/2": [211, 221, 229, 243, 245, 258, 271, 277, 296, 425, 444, 462, 496, 530, 545, 568, 582, 685, 813, 815, 862], "ζ = 3/4*": [159, 170, 183, 195, 244, 246, 247, 281, 316, 438, 440, 475, 495, 515, 544, 556, 557, 697, 812, 821, 877], "ζ = 1": [129, 131, 134, 143, 198, 217, 229, 258, 338, 449, 451, 483, 489, 496, 525, 531, 559, 709, 813, 826, 890]}, "(0, 0, ζ)": {"ζ = 0": [0, 0, 0, 216, 217, 220, 227, 270, 321, 460, 467, 469, 494, 496, 523, 524, 548, 701, 810, 824, 884], "ζ = 1/4*": [35, 37, 60, 203, 206, 224, 239, 267, 324, 457, 467, 471, 493, 496, 524, 525, 550, 702, 810, 824, 886], "ζ = 1/2": [69, 73, 116, 182, 189, 226, 250, 257, 330, 454, 461, 477, 491, 497, 524, 528, 554, 705, 812, 825, 888], "ζ = 3/4*": [101, 107, 158, 165, 167, 228, 239, 256, 335, 451, 454, 481, 490, 496, 525, 530, 558, 708, 813, 825, 890], "ζ = 1": [129, 131, 134, 143, 198, 217, 229, 258, 338, 449, 451, 483, 489, 496, 525, 531, 559, 709, 813, 826, 890]}}, "density_of_states": {"bin_width_cm-1": 50, "percent_of_modes": [0, 0, 1, 4, 16, 17, 4, 0, 1, 10, 18, 7, 1, 3, 3, 2, 7, 5, 0]}, "mean_frequency_cm-1": 457, "mean_frequency_by_element_cm-1": {"Mn": 259, "B": 606}, "debye_temperature_of_the_mean_frequency_K": 878, "widest_gap_cm-1": 87, "branch_groups": [{"branches": 9, "range_cm-1": [0, 338], "kinetic_energy_percent": {"Mn": 95}}, {"branches": 11, "range_cm-1": [425, 830], "kinetic_energy_percent": {"B": 96}}, {"branches": 1, "range_cm-1": [862, 903], "kinetic_energy_percent": {"B": 99}}], "zero_point_energy_meV_per_atom": 85.1, "vibrational_free_energy_meV_per_atom": {"50 K": 85, "100 K": 85, "200 K": 80, "298 K": 69, "600 K": 5, "1000 K": -134}, "vibrational_entropy_J_per_K_mol_atoms": {"50 K": 0.2, "100 K": 1.8, "200 K": 7.4, "298 K": 13.2, "600 K": 27.1, "1000 K": 38.9}, "isochoric_heat_capacity_J_per_K_mol_atoms": {"50 K": 0.7, "100 K": 4.6, "200 K": 12.1, "298 K": 16.8, "600 K": 22.2, "1000 K": 23.9}, "isochoric_specific_heat_at_298_K_J_per_g_K": 0.565, "mean_on_site_force_constant_N_per_m": {"Mn": 236, "B": 250}, "rms_displacement_along_one_axis_at_298_K_Å": {"Mn": 0.053, "B": 0.062}, "rms_displacement_along_one_axis_at_0_K_Å": {"Mn": 0.036, "B": 0.053}, "rms_displacement_by_axis_at_298_K_Å": {"Mn": {"a": 0.053, "b": 0.053, "c": 0.052}, "B": {"a": 0.057, "b": 0.066, "c": 0.061}}}, "ground_state": {"method": "r²SCAN", "program": "dft", "energy_above_hull_meV_per_atom": 20, "magnetic_order": "ferromagnetic"}, "notes_on_the_results": {"notes": ["The zone's boundary is listed only where a wave doubles the cell. The softest mode there has 85% of its kinetic energy on Mn and 15% on B, and moves the atoms mostly along b. Mn moves furthest.", "The forces are those of its calculated ferromagnetic order at 0 K."]}, "run_times": {"this_property": ["r²SCAN single point, 73 runs (spin-polarised): from 17 s (7 atoms, 1,536 k-points) to 7.2 min (28 atoms, 384 k-points) on 16 vCPUs, summing to 3.1 h.", "phonopy, phonon spectrum and thermal properties from given force constants (7 atoms): 3 s on 4 vCPUs (AMD EPYC).", "phonopy, phonon density of states from given force constants (7 atoms): 2 s on 4 vCPUs (AMD EPYC).", "phonopy, phonon dispersion from given force constants (7 atoms): 2 s on 4 vCPUs (AMD EPYC).", "Together these used 49 vCPU-hours."]}}